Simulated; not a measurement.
{"formula": "C10H14LiN5O3", "space_group": "P-1", "property": "refractive index and optical absorption", "method": {"name": "r²SCAN+rVV10 by independent particles, moved to HSE06's gap, without excitons, local fields, phonons or spin–orbit coupling", "program": "dft", "known_error": "In our tests on three crystals of molecules or rare-gas atoms the refractive index was 6 to 9% too high, partly because their relaxed cells are denser than the measured ones."}, "notes": ["Local fields, which are strong in a molecule or a molecular ion, would lower the index most along its bonds, and can halve the birefringence, though they hardly changed a carbonate's.", "The onsets rest on HSE06's gap, which is too narrow in such crystals, and leave out excitons, which lower a real edge and so take back much of that error, or reverse it. In our two tests, that gap lay 0.3 and 0.4 eV above the measured edge of absorption.", "Coordinates of k are in the reciprocal axes of the conventional cell.", "The remaining notes are on the crystal's structure and ground state.", "In a crystal of molecules, the gap in r²SCAN+rVV10 was typically 35 to 45% narrower than by G₀W₀ in our tests."], "structure": {"cell": {"a": 9.163, "b": 9.127, "c": 9.356, "alpha": 106.6, "beta": 111.23, "gamma": 103.66}, "sites": [["Li", "2i", 0.0402, 0.2899, 0.467], ["C", "2i", 0.0659, 0.0298, 0.8062], ["C", "2i", 0.1561, 0.5919, 0.217], ["C", "2i", 0.1766, 0.4654, 0.2694], ["C", "2i", 0.2088, 0.9699, 0.8483], ["C", "2i", 0.2236, 0.656, 0.1247], ["C", "2i", 0.2195, 0.0696, 0.4033], ["C", "2i", 0.2714, 0.3698, 0.2412], ["C", "2i", 0.3404, 0.2191, 0.5642], ["C", "2i", 0.3454, 0.3916, 0.8095], ["C", "2i", 0.3479, 0.8343, 0.722], ["O", "2i", 0.0846, 0.1111, 0.3143], ["O", "2i", 0.2055, 0.8812, 0.6933], ["O", "2i", 0.2423, 0.2736, 0.6399], ["N", "2i", 0.0234, 0.5676, 0.3614], ["N", "2i", 0.0589, 0.6518, 0.2765], ["N", "2i", 0.0916, 0.4542, 0.3598], ["N", "2i", 0.2836, 0.7104, 0.0522], ["N", "2i", 0.3546, 0.2977, 0.2171], ["H", "2i", 0.0548, 0.0891, 0.9195], ["H", "2i", 0.0867, 0.1187, 0.7513], ["H", "2i", 0.1691, 0.9663, 0.4316], ["H", "2i", 0.1957, 0.8882, 0.9127], ["H", "2i", 0.2609, 0.4224, 0.859], ["H", "2i", 0.2837, 0.0337, 0.328], ["H", "2i", 0.3295, 0.0757, 0.9305], ["H", "2i", 0.3412, 0.7729, 0.6002], ["H", "2i", 0.3459, 0.7495, 0.7842], ["H", "2i", 0.4094, 0.3193, 0.5423], ["H", "2i", 0.4217, 0.3385, 0.883], ["H", "2i", 0.4291, 0.5033, 0.8156], ["H", "2i", 0.4321, 0.1845, 0.6472], ["H", "2i", 0.4658, 0.9437, 0.7999]], "relaxed_in": "r²SCAN+rVV10", "starting_structure": "a measured one from the Crystallography Open Database"}, "values": {"refractive_index_at_long_wavelengths": 1.61, "electronic_permittivity": 2.59, "refractive_index_at_589_nm": 1.63, "refractive_index_at_589_nm_by_polarisation": {"at 65° from c": 1.48, "at 22° from b": 1.67, "at 25° from a": 1.73}, "birefringence_at_long_wavelengths": 0.228, "birefringence_at_589_nm": 0.248, "abbe_number": 37, "onset_of_direct_absorption_at_1_per_μm_eV": 5.09, "onset_above_band_gap_eV": 0.04, "onset_of_direct_absorption_at_10_per_μm_eV": 5.59, "direct_absorption_at_589_nm_per_μm": 0, "efficiency_of_an_ideal_solar_cell_0.5_μm_thick_by_direct_absorption_percent": 0.0}, "ground_state": {"method": "r²SCAN+rVV10", "program": "dft", "energy_above_hull_meV_per_atom": 320, "magnetic_order": "none"}, "notes_on_the_results": {"notes": ["Every transition is moved up by 1.26 eV, which makes the least direct gap 5.06 eV, as in HSE06. That is also its band gap, to within 0.02 eV.", "The transition across r²SCAN+rVV10's least direct gap, at the zone-boundary point k = (0, 0, 0.5), is forbidden or nearly so: its Kane energy 2|p|²/m is under 0.01 eV. The first transition at that point whose mean Kane energy is 1 eV or more lies 0.56 eV higher.", "Some polarisation reaches 1 per μm at 5.07 eV, and at 5.26 eV all of them do, a spread of 0.19 eV. The first polarisation lies at 18° from b and the last at 58° from c, 89° apart.", "Up to 12 eV, the mean ε₂, smoothed by 0.1 eV, has 6 peaks, of which the lowest in energy and the most prominent are 2.3 at 5.7 eV, 2.8 at 6.7 eV, 1.8 at 7.7 eV and 2.9 at 9.7 eV.", "The remaining notes are on the crystal's structure and ground state.", "Its volume ends 6% smaller than in the measured structure from which it began. The calculation leaves out thermal and zero-point expansion."]}, "run_times": {"this_property": ["HSE06 single point with band energies (66 atoms, 8 k-points, bands at 4 k-points): 19 s on 32 vCPUs (Intel Xeon).", "r²SCAN+rVV10 single point with independent-particle optics (66 atoms, 3×3×3 k-mesh, 258 bands, k·p interpolation between the k-points): 33 s on 16 vCPUs (AMD EPYC).", "r²SCAN+rVV10 single point with independent-particle optics (66 atoms, 3×3×3 k-mesh, 1 k-point for the optics, 99 empty bands): 30 s on 16 vCPUs (AMD EPYC).", "Together these used 27 vCPU-minutes."]}}